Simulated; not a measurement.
{"formula": "FePdSe4", "space_group": "C2/m", "property": "magnetic moments under pressure", "method": {"name": "r²SCAN+rVV10, from cells of slightly less and more volume with the shape and atoms relaxed, at 0 K", "program": "dft", "known_error": "In our tests of r²SCAN on three strongly magnetic metals, the net moment's fall with pressure was within 12% of the measured one in two of them, but three times too small in YFe₂, and in 29 crystals whose d ln m/d ln V was 1 or more, another meta-GGA found no magnetic order in half, and typically differed by a factor of two in the rest."}, "notes": ["Its molecules, chains or layers are only weakly bound to one another, so the modulus, and any slope per GPa, is rough.", "The remaining notes are on the crystal's structure and ground state.", "Without a U, r²SCAN+rVV10 can turn an insulating sulfide or selenide with moments into a metal, as r²SCAN did GaV₄S₈ in our tests, though most such metals had no gap in HSE06 either.", "r²SCAN+rVV10 can give a metal moments that are too large, or that the real one lacks, and can choose the wrong order."], "structure": {"cell": {"a": 12.047, "b": 3.629, "c": 6.354, "beta": 121.72}, "sites": [["Fe", "2a", 0, 0, 0], ["Pd", "2d", 0, 0.5, 0.5], ["Se", "4i", 0.1289, 0, 0.8074], ["Se", "4i", 0.3719, 0, 0.7104]], "relaxed_in": "r²SCAN+rVV10", "starting_structure": "a calculated one from the Alexandria database"}, "values": {"log_moment_slope_with_log_volume": 0.67, "hydrostatic_bulk_modulus_GPa": 46.2}, "ground_state": {"method": "r²SCAN+rVV10", "program": "dft", "energy_above_hull_meV_per_atom": 55, "magnetic_order": "ferromagnetic"}, "notes_on_the_results": {"notes": ["With 2% less and more volume (steps of 0.02 in ln V), and the shape and atoms relaxed, in the same magnetic order, the pressure changes by +1.00 and −0.85 GPa, which is a bulk modulus of 46.2 GPa. Each 1% of volume changes a by 0.53%, b by 0.16% and c by 0.10%, and the angles too.", "The integral of the spin density's size, which is 0.52 μB per atom, changes by −1.60% when squeezed and by +1.08% when stretched, so d ln m/d ln V is 0.67. The net moment changes by −0.039 and +0.003 μB per formula unit."]}, "run_times": {"this_property": ["r²SCAN+rVV10 relaxation in a fixed cell, 9 runs (6 atoms, 768 k-points, spin-polarised): from 32 s (1 step) to 73 s (4 steps) on 16 vCPUs (Intel Xeon), summing to 7.8 min."]}}